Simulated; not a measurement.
{"material": "amorphous Mg₀.₉Sr₀.₁O₁ on GaN", "family": "amorphous insulators on GaN and silicon carbide", "design": {"channel": "GaN", "host": "Mg", "guest": "Sr", "share": 0.1, "nitrogen": 0}, "what": "one cell of amorphous Mg₀.₉Sr₀.₁O₁", "formula": "Mg58Sr6O64", "method": "Quenched from the melt with the learned potential PET-MAD, which also gave the vibrations, and relaxed with its cell in r²SCAN (our DFT code). The gap with vibrations is from one snapshot, so its difference from the gap at rest is noisy. A gap is at Γ. It passes over one filled level for every 20 anions, and up to as many empty ones that are spread over fewer than ten atoms. The optical permittivity is from r²SCAN in VASP.", "check_against_measurements": {"summary": "Barriers for holes were compared with 18 photoemission values from three groups, mostly of simple oxides on GaN. A change of insulator within one group's values was 0.63 eV off, against 1.03 eV for predicting no change, but among the metal oxides alone it was hardly better than predicting no change. Barriers for electrons failed the same check (1.6 eV off, no better than no change), and oxynitrides, the interface's own dipole and the other properties are unchecked.", "properties": {"barrier for holes": {"bar": "missed, with an error in a change of 0.63 eV, where 0.5 was allowed and predicting no change gives 1.03", "least_change_taken_as_resolved": "0.65 eV"}}, "failed": {"barrier for electrons": "an error in a change of 1.63 eV, against a bar of 0.50 and 1.60 for predicting no change"}}, "known_limit": "Against 12 measured cases on GaN and SiC, ten of this method's conduction edges were within about 0.8 eV, as often high as low. MgO's was about 3 eV too low, and that of an oxide of Al and Ti 1.5 eV too high. So a change in the barrier for electrons between insulators was no better than predicting none.", "caveats": ["By our own rule, a cell is partly crystallised if its cations' strongest Bragg peak is over half a perfect crystal's. Glassy ones have 0.15 to 0.4 of it, and some lie between.", "The hybrid's gaps of these glasses can miss those of real films by about 2 eV either way. Silica's is 9.9 eV against a measured 8.9 (Afanas'ev and Stesmans, 2000), and MgO's barriers on GaN are 2.3 eV for holes and 0.1 for electrons, against a measured 1.2 and 2.8 (Supardan and colleagues, 2019)."], "quench_ps": 13.8, "partly_crystallised": false, "density_g_cm3": 3.101, "optical_permittivity_zz": 2.966, "gap_ev": {"r2scan": 3.337, "hse06": 4.276, "dielectric_dependent_pbe0": 5.811, "dielectric_dependent_pbe0_with_vibrations": 5.52}, "cations": {"Mg": {"anions_around": 4.414, "median_bond_angstrom": 2.009}, "Sr": {"anions_around": 6.167, "median_bond_angstrom": 2.566}}, "largest_force_left_ev_angstrom": 0.03, "structure_from_learned_potential": {"lattice_angstrom": [[11.654, 0.0, 0.0], [0.0, 11.654, 0.0], [0.0, 0.0, 11.654]], "sites_fractional": [["O", 0.8206, 0.0818, 0.4873], ["Mg", 0.5885, 0.3382, 0.3436], ["Mg", 0.3389, 0.2692, 0.945], ["O", 0.9711, 0.4456, 0.1084], ["Mg", 0.8091, 0.8863, 0.0817], ["Mg", 0.7777, 0.9191, 0.5088], ["O", 0.5011, 0.2707, 0.9024], ["Mg", 0.3407, 0.7265, 0.9933], ["O", 0.6008, 0.4411, 0.7158], ["Mg", 0.3926, 0.2623, 0.2068], ["Mg", 0.4479, 0.7459, 0.7253], ["Mg", 0.3488, 0.7384, 0.5129], ["O", 0.2456, 0.454, 0.5547], ["O", 0.3797, 0.6395, 0.3845], ["O", 0.1845, 0.0034, 0.2084], ["O", 0.3224, 0.8512, 0.3484], ["Mg", 0.9275, 0.5782, 0.7948], ["Mg", 0.1479, 0.0914, 0.5637], ["O", 0.4223, 0.6597, 0.1372], ["Mg", 0.8554, 0.6598, 0.5635], ["O", 0.4261, 0.2418, 0.6223], ["O", 0.984, 0.2472, 0.9242], ["O", 0.5869, 0.7995, 0.7965], ["Mg", 0.6574, 0.849, 0.2732], ["Mg", 0.2872, 0.3346, 0.6704], ["O", 0.8915, 0.026, 0.1462], ["Mg", 0.4452, 0.7488, 0.2813], ["Mg", 0.9089, 0.6073, 0.1103], ["Sr", 0.7089, 0.5806, 0.9088], ["O", 0.0607, 0.8109, 0.7936], ["O", 0.2056, 0.0049, 0.6973], ["O", 0.3055, 0.0555, 0.4792], ["Mg", 0.1484, 0.5712, 0.6202], ["Mg", 0.0582, 0.7551, 0.504], ["O", 0.9188, 0.6432, 0.9444], ["Sr", 0.1482, 0.4541, 0.9625], ["O", 0.7638, 0.9423, 0.6829], ["O", 0.2678, 0.2771, 0.3392], ["Mg", 0.8911, 0.0382, 0.3297], ["Mg", 0.3511, 0.9503, 0.2062], ["O", 0.2204, 0.1584, 0.9301], ["O", 0.0901, 0.539, 0.7748], ["Mg", 0.1147, 0.0589, 0.8264], ["O", 0.7367, 0.4198, 0.3108], ["O", 0.1927, 0.6459, 0.0133], ["O", 0.5376, 0.3552, 0.1658], ["Mg", 0.081, 0.1722, 0.0293], ["Mg", 0.1499, 0.3467, 0.4634], ["Mg", 0.2176, 0.8406, 0.7132], ["O", 0.6068, 0.6883, 0.307], ["Mg", 0.6981, 0.419, 0.1521], ["Mg", 0.5951, 0.6714, 0.1247], ["Mg", 0.7494, 0.8139, 0.7894], ["O", 0.9943, 0.3619, 0.3954], ["Mg", 0.5364, 0.5936, 0.4387], ["O", 0.4106, 0.8711, 0.6052], ["O", 0.8317, 0.8877, 0.9142], ["Mg", 0.1558, 0.6784, 0.852], ["O", 0.9571, 0.7985, 0.1209], ["O", 0.6036, 0.9783, 0.5032], ["O", 0.059, 0.0825, 0.413], ["O", 0.726, 0.5674, 0.4974], ["Mg", 0.1818, 0.3755, 0.2148], ["O", 0.6544, 0.2928, 0.501], ["Mg", 0.9289, 0.785, 0.2893], ["O", 0.6451, 0.0934, 0.0848], ["Mg", 0.5296, 0.3691, 0.5763], ["Mg", 0.9445, 0.9062, 0.7003], ["O", 0.8048, 0.8883, 0.3362], ["Mg", 0.3818, 0.2046, 0.4534], ["Mg", 0.7473, 0.5878, 0.3133], ["O", 0.4773, 0.4304, 0.4285], ["O", 0.082, 0.997, 0.9824], ["Mg", 0.7831, 0.3986, 0.474], ["O", 0.1741, 0.5049, 0.3176], ["O", 0.3106, 0.3896, 0.8267], ["O", 0.6584, 0.8236, 0.1039], ["O", 0.7891, 0.6582, 0.7209], ["O", 0.8639, 0.3011, 0.5967], ["Sr", 0.0129, 0.3152, 0.7323], ["O", 0.9087, 0.6226, 0.2898], ["O", 0.7108, 0.1874, 0.7617], ["O", 0.7599, 0.2962, 0.0578], ["O", 0.3048, 0.372, 0.0965], ["Mg", 0.7859, 0.1549, 0.1526], ["Mg", 0.3645, 0.0327, 0.6551], ["O", 0.8463, 0.2007, 0.2978], ["Mg", 0.1548, 0.1504, 0.2884], ["Mg", 0.7462, 0.3446, 0.7203], ["Mg", 0.6441, 0.5942, 0.6481], ["Sr", 0.5365, 0.9399, 0.9581], ["O", 0.4957, 0.6479, 0.5958], ["O", 0.5098, 0.9261, 0.2746], ["Mg", 0.4773, 0.4309, 0.8403], ["Mg", 0.9257, 0.2152, 0.4558], ["Sr", 0.8395, 0.0945, 0.902], ["O", 0.35, 0.886, 0.0483], ["O", 0.3106, 0.7443, 0.8212], ["Sr", 0.2028, 0.688, 0.2257], ["O", 0.0781, 0.8142, 0.3509], ["Mg", 0.4453, 0.9481, 0.4416], ["O", 0.4899, 0.0333, 0.7668], ["Mg", 0.5836, 0.9332, 0.6686], ["Mg", 0.0412, 0.9467, 0.1333], ["Mg", 0.5377, 0.0767, 0.21], ["Mg", 0.975, 0.8033, 0.9435], ["O", 0.5165, 0.1796, 0.3428], ["O", 0.1557, 0.2498, 0.6005], ["Mg", 0.888, 0.3688, 0.9799], ["O", 0.9141, 0.8194, 0.5556], ["Mg", 0.9391, 0.3298, 0.2352], ["O", 0.3895, 0.1102, 0.1331], ["Mg", 0.258, 0.0253, 0.0276], ["Mg", 0.5415, 0.1874, 0.7619], ["Mg", 0.5976, 0.2477, 0.0313], ["Mg", 0.4334, 0.4879, 0.0954], ["O", 0.0058, 0.5935, 0.5296], ["O", 0.97, 0.0749, 0.728], ["O", 0.8448, 0.4319, 0.828], ["O", 0.0821, 0.2466, 0.177], ["O", 0.7329, 0.5758, 0.1187], ["Mg", 0.817, 0.1151, 0.651], ["O", 0.5199, 0.5361, 0.9624], ["Mg", 0.6553, 0.1328, 0.4558], ["O", 0.1997, 0.7304, 0.5871], ["Mg", 0.0149, 0.5281, 0.3762], ["Mg", 0.3213, 0.4912, 0.4111], ["Mg", 0.1825, 0.9411, 0.3724]]}, "structure_after_r2scan": {"lattice_angstrom": [[11.418, 0.163, -0.258], [0.163, 12.118, -0.096], [-0.258, -0.096, 11.462]], "sites_fractional": [["O", 0.8184, 0.0808, 0.4908], ["Mg", 0.5942, 0.3358, 0.3374], ["Mg", 0.3265, 0.2873, 0.9388], ["O", 0.9783, 0.4377, 0.1125], ["Mg", 0.8252, 0.8666, 0.0707], ["Mg", 0.7798, 0.9261, 0.517], ["O", 0.4919, 0.2714, 0.8982], ["Mg", 0.329, 0.7504, 0.9954], ["O", 0.6008, 0.4422, 0.7142], ["Mg", 0.3762, 0.2695, 0.2098], ["Mg", 0.467, 0.7536, 0.7182], ["Mg", 0.3469, 0.7312, 0.5098], ["O", 0.242, 0.4429, 0.5439], ["O", 0.3687, 0.6324, 0.3755], ["O", 0.1781, 0.9987, 0.2252], ["O", 0.3283, 0.8439, 0.3484], ["Mg", 0.9273, 0.5726, 0.7946], ["Mg", 0.1108, 0.0936, 0.5875], ["O", 0.4165, 0.6599, 0.1222], ["Mg", 0.8513, 0.6608, 0.5594], ["O", 0.4332, 0.2476, 0.6158], ["O", 0.9635, 0.2354, 0.9176], ["O", 0.6018, 0.8151, 0.7964], ["Mg", 0.6588, 0.8481, 0.2644], ["Mg", 0.2922, 0.334, 0.6659], ["O", 0.8785, 0.0153, 0.1387], ["Mg", 0.4375, 0.738, 0.2757], ["Mg", 0.9063, 0.5925, 0.1173], ["Sr", 0.711, 0.5842, 0.906], ["O", 0.0843, 0.8147, 0.7895], ["O", 0.2106, 0.0034, 0.6946], ["O", 0.3173, 0.0495, 0.4686], ["Mg", 0.1498, 0.5575, 0.6125], ["Mg", 0.0589, 0.7535, 0.5325], ["O", 0.9262, 0.6292, 0.9533], ["Sr", 0.1356, 0.4944, 0.9687], ["O", 0.7753, 0.9551, 0.7001], ["O", 0.2577, 0.2758, 0.3418], ["Mg", 0.8849, 0.0353, 0.3309], ["Mg", 0.3465, 0.9524, 0.2148], ["O", 0.2193, 0.1708, 0.9234], ["O", 0.0918, 0.5435, 0.7686], ["Mg", 0.1266, 0.0593, 0.8275], ["O", 0.7421, 0.419, 0.2962], ["O", 0.1748, 0.6827, 0.9925], ["O", 0.5236, 0.3513, 0.1671], ["Mg", 0.0785, 0.1819, 0.0246], ["Mg", 0.1431, 0.3319, 0.4639], ["Mg", 0.2433, 0.8477, 0.7106], ["O", 0.6042, 0.6892, 0.3007], ["Mg", 0.6728, 0.4286, 0.1335], ["Mg", 0.5939, 0.6709, 0.1185], ["Mg", 0.7665, 0.8086, 0.7817], ["O", 0.9776, 0.3656, 0.3981], ["Mg", 0.5345, 0.5894, 0.43], ["O", 0.398, 0.8659, 0.6046], ["O", 0.8693, 0.8679, 0.9063], ["Mg", 0.1826, 0.6805, 0.8116], ["O", 0.983, 0.8022, 0.1327], ["O", 0.6023, 0.9861, 0.5168], ["O", 0.0511, 0.091, 0.4197], ["O", 0.7291, 0.5606, 0.4893], ["Mg", 0.1421, 0.3769, 0.2016], ["O", 0.6667, 0.2986, 0.4985], ["Mg", 0.9359, 0.789, 0.3002], ["O", 0.6292, 0.0977, 0.0821], ["Mg", 0.5325, 0.3676, 0.5678], ["Mg", 0.9542, 0.9058, 0.7199], ["O", 0.8059, 0.8883, 0.3423], ["Mg", 0.3794, 0.1956, 0.4505], ["Mg", 0.7485, 0.5837, 0.3066], ["O", 0.4807, 0.4345, 0.4189], ["O", 0.0884, 0.0175, 0.986], ["Mg", 0.7968, 0.3988, 0.4689], ["O", 0.1631, 0.5076, 0.3016], ["O", 0.308, 0.4048, 0.8217], ["O", 0.6675, 0.814, 0.0935], ["O", 0.7884, 0.6518, 0.7182], ["O", 0.8754, 0.2928, 0.6039], ["Sr", 0.0263, 0.3187, 0.7457], ["O", 0.9101, 0.6309, 0.2892], ["O", 0.7108, 0.1895, 0.7597], ["O", 0.756, 0.2973, 0.0685], ["O", 0.2851, 0.3803, 0.0934], ["Mg", 0.7789, 0.1478, 0.1471], ["Mg", 0.3642, 0.0291, 0.6429], ["O", 0.8313, 0.1927, 0.2988], ["Mg", 0.1502, 0.1467, 0.2927], ["Mg", 0.7495, 0.3394, 0.719], ["Mg", 0.6489, 0.5803, 0.6401], ["Sr", 0.534, 0.94, 0.9595], ["O", 0.5048, 0.6535, 0.5878], ["O", 0.5145, 0.9343, 0.2742], ["Mg", 0.4835, 0.426, 0.8425], ["Mg", 0.9181, 0.2109, 0.4539], ["Sr", 0.8438, 0.0741, 0.8996], ["O", 0.3485, 0.9013, 0.0501], ["O", 0.3394, 0.7497, 0.8247], ["Sr", 0.184, 0.6981, 0.2347], ["O", 0.0837, 0.8172, 0.3841], ["Mg", 0.4521, 0.9383, 0.443], ["O", 0.4881, 0.0393, 0.7668], ["Mg", 0.5996, 0.9494, 0.6838], ["Mg", 0.0412, 0.9567, 0.1281], ["Mg", 0.529, 0.0829, 0.2142], ["Mg", 0.015, 0.7708, 0.9533], ["O", 0.5179, 0.1859, 0.3467], ["O", 0.159, 0.2445, 0.6065], ["Mg", 0.8813, 0.3586, 0.9809], ["O", 0.9052, 0.8138, 0.5756], ["Mg", 0.9016, 0.3285, 0.2358], ["O", 0.3706, 0.1172, 0.148], ["Mg", 0.2623, 0.0435, 0.0316], ["Mg", 0.5379, 0.1877, 0.76], ["Mg", 0.5888, 0.2479, 0.0332], ["Mg", 0.4229, 0.486, 0.0977], ["O", 0.0042, 0.5971, 0.5273], ["O", 0.9859, 0.0716, 0.7175], ["O", 0.8474, 0.4336, 0.8298], ["O", 0.0617, 0.2363, 0.1811], ["O", 0.7343, 0.575, 0.12], ["Mg", 0.8264, 0.1223, 0.6541], ["O", 0.5441, 0.5039, 0.9846], ["Mg", 0.6518, 0.1374, 0.4617], ["O", 0.2107, 0.7097, 0.6094], ["Mg", 0.0121, 0.526, 0.375], ["Mg", 0.3136, 0.485, 0.3995], ["Mg", 0.1886, 0.9426, 0.3883]]}, "run_times": ["r²SCAN and HSE06 on the channel's crystal in our DFT code (4 atoms): 11 s on 16 vCPUs (Intel Xeon).", "melt, quench and vibrations of the glass with PET-MAD, 6 runs (128 atoms): 2,648 to 3,063 s each on 4 vCPUs (AMD EPYC).", "r²SCAN relaxation of the glass in our DFT code, 6 runs (128 atoms): 119 to 839 s each on 16 vCPUs (AMD EPYC, Intel Xeon).", "levels of the glass in our DFT code, once with HSE06 and twice with dielectric-dependent PBE0, 6 runs (128 atoms): 311 to 452 s each on 16 vCPUs (AMD EPYC).", "melt and quench of the insulator on the channel with PET-MAD, 10 runs (311 atoms): 1,602 to 6,349 s each on 16 vCPUs (AMD EPYC).", "r²SCAN relaxation of the stack in our DFT code, 10 runs (401 atoms): 277 to 1,427 s each on 16 vCPUs (AMD EPYC, Intel Xeon)."]}